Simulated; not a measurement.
{"formula": "Ba8In2Sn", "space_group": "Immm", "property": "relaxed structure and formation energy", "method": {"name": "r²SCAN", "program": "dft", "known_error": "On alloys and other crystals with few anions or none in our tests, it missed measured formation enthalpies by 0.05 eV per atom and volumes by 1.5% on average. Its competing phases and elements may have used any of our builds. Put on one zero, their energies agreed within 0.13 meV per atom in nine of ten, but about one magnetic run in fifty ended in another state."}, "notes": ["A learned potential took the relaxation's first steps, and DFT finished it. No distortion of lower symmetry was looked for, except any that an order of spins or orbitals brings, so the crystal may be unstable against one.", "The values with spin–orbit coupling rest on a further run, with no atom moved and the spins started along c. All the others leave it out.", "The hull is built from a list of measured and predicted phases of these elements, in the same method. Most of those were relaxed by a learned potential and then loosely by DFT, which in a few left the potential's cell as it was.", "The states at the Fermi level are averaged over about 0.1 eV.", "A label such as Ba1 counts that element's sites, in the structure's order.", "The formation energy is relative to bcc Ba, tetragonal In and grey Sn.", "r²SCAN puts grey tin, the reference for Sn, about 0.1 eV per atom too far below white tin, the metal (against the real difference in Mehl et al., arXiv:2010.07168). So a metal's formation energy can be about 0.1 eV too high for each Sn atom, as our fit to measured intermetallics also finds, with a wide scatter. That changes its energy above the hull only where elemental Sn is a competing phase."], "caution": "Some of these results are doubtful; see the notes after them.", "values": {"formation_energy_eV_per_atom": -0.393, "energy_above_hull_meV_per_atom": 71, "cohesive_energy_eV_per_atom": 2.61, "band_gap_eV": 0.0, "states_at_fermi_level_per_eV_per_atom": 0.46, "unenhanced_sommerfeld_coefficient_mJ_per_K2_per_mol_of_atoms": 1.08, "density_g_per_cm3": 4.92, "volume_Å3_per_atom": 44.44, "magnetic_order": "ferromagnetic", "kind_of_order_is_decided_in_this_method": false, "net_moment_μB_per_formula_unit": 1.53, "formation_energy_with_spin_orbit_eV_per_atom": -0.395, "band_gap_with_spin_orbit_eV": 0.0, "states_at_fermi_level_with_spin_orbit_per_eV_per_atom": 0.46, "dimensions_of_bonding": 3, "is_polar": false, "nearest_neighbours_Å": {"Ba–Ba": 3.55, "Ba–In": 3.66, "Ba–Sn": 3.82}, "neighbours": {"Ba1": "7 Ba (1 at 3.55, 2 at 3.91 and 4 at 4.02 Å), 2 In at 3.77 Å and 2 Sn at 4.19 Å", "Ba2": "2 Sn at 3.85 Å, 8 Ba (2 at 3.91, 4 at 3.96 and 2 at 4.09 Å) and 2 In at 4.12 Å", "Ba3": "3 In (2 at 3.66 and 1 at 3.77 Å), 1 Sn at 3.82 Å and 8 Ba at 3.96 to 4.42 Å", "In": "10 Ba (4 at 3.66, 4 at 3.77 and 2 at 4.12 Å)", "Sn": "12 Ba (4 at 3.82, 4 at 3.85 and 4 at 4.19 Å) [cuboctahedron]"}, "lowest_mixture_of_other_formulas": [{"formula": "Ba28In11", "space_group": "Imm2", "share_of_atoms": 0.645, "formation_energy_eV_per_atom": -0.395, "structure_is_by_analogy": true}, {"formula": "Ba2Sn", "space_group": "Pnma", "share_of_atoms": 0.273, "formation_energy_eV_per_atom": -0.769, "structure_is_from": "the Materials Project"}, {"formula": "Ba", "share_of_atoms": 0.083}], "energy_above_that_mixture_meV_per_atom": 71}, "structure": {"cell": {"a": 5.855, "b": 9.555, "c": 17.477}, "sites": [["Ba", "4g", 0, 0.3143, 0], ["Ba", "4i", 0, 0, 0.1435], ["Ba", "8l", 0, 0.2216, 0.3434], ["In", "4j", 0.5, 0, 0.3093], ["Sn", "2b", 0, 0.5, 0.5]], "relaxed_in": "r²SCAN", "before_relaxation": {"source": "a calculated one from the Alexandria database", "space_group": "Immm", "cell": {"a": 5.899, "b": 9.666, "c": 17.468}, "sites": [["Ba", "4g", 0, 0.3159, 0], ["Ba", "4i", 0, 0, 0.1424], ["Ba", "8l", 0, 0.2212, 0.3436], ["In", "4j", 0.5, 0, 0.3098], ["Sn", "2b", 0, 0.5, 0.5]]}}, "notes_on_the_results": {"notes": ["Another structure of this formula, one from Alexandria in space group C2/m, lies 48 meV per atom below the crystal. That structure has a formation energy of −0.442 eV per atom and 46.9 Å³ per atom, and is listed with 11 atoms in its primitive cell. On its own mesh of k-points, that structure's gap is zero in r²SCAN.", "The magnetic order is undecided, since a rougher run with opposed spins, which are slight within the atomic spheres, ended near or below parallel spins and wasn't followed up. DFT often gives a metal weak moments that the real one lacks, so this one's may not be real."]}, "run_times": {"relaxation_and_ground_state": ["The learned potential PET-MAD, first guess at the structure, which DFT may not use (11 atoms): 10 s on 4 vCPUs (AMD EPYC).", "r²SCAN single point, 2 runs (11 atoms): 30 s (96 k-points, light settings) and 32 s (24 k-points, spin-polarised) on 4 vCPUs (Intel Xeon).", "r²SCAN single point, 7 runs (spin-polarised, light settings): from 15 s (11 atoms, 96 k-points) to 75 s (22 atoms, 48 k-points) on 16 vCPUs (Intel Xeon), summing to 4.6 min.", "r²SCAN relaxation, 4 runs (11 atoms): from 21 s (96 k-points, 7 steps) to 72 s (96 k-points, spin-polarised, 7 steps) on 16 vCPUs (Intel Xeon), summing to 2.9 min.", "r²SCAN single point with band energies (11 atoms, 192 k-points, bands at 108 k-points, spin-polarised): 71 s on 16 vCPUs (Intel Xeon).", "r²SCAN single point with density of states (11 atoms, 45 k-points, 360-point k-mesh for the density of states, spin-polarised): 42 s on 16 vCPUs (Intel Xeon).", "r²SCAN+SOC single point with density of states (11 atoms, 45 k-points, 360-point k-mesh for the density of states): 1.8 min on 16 vCPUs (Intel Xeon).", "Together these used 3.1 vCPU-hours."]}}